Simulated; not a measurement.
{"formula": "Zn3BeS4", "space_group": "R3m", "property": "lattice thermal conductivity", "of": {"temperature_K": 300}, "method": {"name": "the phonons' Boltzmann equation with three-phonon, four-phonon and isotope scattering, and wave-like tunnelling between branches, on forces from r²SCAN", "program": "Our DFT code, phono3py 4.13 and FourPhonon 1.3, with our own scripts for the force constants", "known_error": "In our test of r²SCAN near 300 K on 44 crystals that are bonded in three dimensions, it lay typically 13% above single crystals' measured values and 50% above polycrystals', and one in ten was off by a factor of 2."}, "notes": ["Zn and Be are ordered here on sites with like surroundings, over which a real sample may mix them at random. The conductivity is the ordered model's. Scattering by disorder is left out, so the disordered alloy's may be several times lower, above all where it mixes unlike masses.", "The conductivity is a mean over directions, for the perfect lattice as it is at 0 K, whether or not that survives to this temperature.", "The force constants were fitted to the forces in 170 randomly displaced supercells, with Born charges found by perturbation theory in our DFT code with r²SCAN.", "The strongest bonds set the cubic forces' share, which says little of a loosely held atom.", "The carriers' medians are weighted by the heat that each mode carries, and that of the free path needn't be the product of the other two. These medians follow whichever modes still carry the heat, so more scattering can raise them.", "Branches are counted from the lowest at each wavevector.", "The phonons' mesh has 1,521 wavevectors, and a listed mode's share of the heat is that of all its equivalent wavevectors together. The modes nearest Γ also stand for the longer waves that the mesh misses, so their shares, and those of the lowest frequencies, depend on the mesh.", "Tunnelling between branches is in the conductivity, and is left out of the shares of the heat and of the medians.", "The grains' walls are taken to scatter every phonon. The values by axis within one grain have the bulk crystal's tunnelling.", "An element's sites are numbered in the order in which the structure lists them.", "Wavevectors q are in the reciprocal axes of the conventional cell.", "The remaining notes are on the crystal's structure and ground state.", "The gap in r²SCAN is typically 20 to 30% too narrow, by our tests."], "values": {"conductivity_W_per_m_K": 18, "conductivity_by_axis_W_per_m_K": {"a": 19, "b": 19, "c": 17}, "isotopically_pure_conductivity_W_per_m_K": 20, "conductivity_in_100_nm_grains_W_per_m_K": 8.2, "conductivity_by_axis_within_one_100_nm_grain_W_per_m_K": {"a": 9.6, "b": 9.6, "c": 5.5}, "frequency_below_which_heat_is_carried_in_100_nm_grains_cm-1": {"50%": 79, "90%": 169}, "percent_of_heat_by_the_lowest_three_branches_in_100_nm_grains": 49, "lattice_thermal_diffusivity_mm2_per_s": 9.3, "isochoric_heat_capacity_MJ_per_m3_K": 1.97, "heat_carriers": {"median_free_path_nm": 160, "median_speed_km_per_s": 2.9, "median_lifetime_ps": 50, "percent_of_heat_capacity_that_carries_half_the_heat": 1.1}, "frequency_below_which_heat_is_carried_cm-1": {"50%": 55, "90%": 126}, "percent_of_heat_by_frequency_cm-1": {"0 to 20": 5, "20 to 40": 20, "40 to 60": 29, "60 to 80": 21, "80 to 100": 11, "100 to 120": 4, "120 to 140": 3, "140 to 160": 3, "over 160": 5}, "percent_of_heat_by_branch": {"1": 26, "2": 22, "3": 19, "4": 7, "5": 6, "6": 4, "7 to 24": 16}, "modes_that_carry_the_most_heat": [{"branch": 3, "at": "q = (0, 1/13, 1/3)", "equivalent_wavevectors": 6, "frequency_cm-1": 48, "speed_km_per_s": 5.4, "lifetime_ps": 110, "percent_of_heat": 3.8}, {"branch": 1, "at": "q = (1/13, 0, 0)", "equivalent_wavevectors": 6, "frequency_cm-1": 24, "speed_km_per_s": 3.2, "lifetime_ps": 210, "percent_of_heat": 3.0}, {"branch": 3, "at": "q = (1/13, 0, 0)", "equivalent_wavevectors": 6, "frequency_cm-1": 49, "speed_km_per_s": 5.9, "lifetime_ps": 61, "percent_of_heat": 2.9}, {"branch": 3, "at": "q = (0, 0, 1/3)", "equivalent_wavevectors": 2, "frequency_cm-1": 20, "speed_km_per_s": 6.6, "lifetime_ps": 390, "percent_of_heat": 2.3}, {"branch": 3, "at": "q = (1/13, 0, 1/3)", "equivalent_wavevectors": 6, "frequency_cm-1": 54, "speed_km_per_s": 5.8, "lifetime_ps": 55, "percent_of_heat": 2.2}, {"branch": 4, "at": "q = (0, 1/13, 2/3)", "equivalent_wavevectors": 6, "frequency_cm-1": 55, "speed_km_per_s": 5.2, "lifetime_ps": 90, "percent_of_heat": 2.2}, {"branch": 2, "at": "q = (1/13, 0, 1/3)", "equivalent_wavevectors": 6, "frequency_cm-1": 25, "speed_km_per_s": 2.9, "lifetime_ps": 200, "percent_of_heat": 2.1}, {"branch": 2, "at": "q = (0, 0, 1/3)", "equivalent_wavevectors": 2, "frequency_cm-1": 9, "speed_km_per_s": 3.0, "lifetime_ps": 1300, "percent_of_heat": 1.6}], "heat_capacity_weighted_anharmonic_linewidth_percent_of_frequency": 1.2, "cubic_forces_at_classical_thermal_displacements_percent_of_harmonic": 19, "four_phonon_percent_of_heat_carrying_phonons_scattering": 11, "tunnelling_percent_of_conductivity": 2}, "structure": {"cell": {"a": 3.722, "c": 36.596}, "sites": [["Zn", "3a", 0, 0, 0], ["Zn", "3a", 0, 0, 0.247], ["Zn", "3a", 0, 0, 0.494], ["Be", "3a", 0, 0, 0.7466], ["S", "3a", 0, 0, 0.1837], ["S", "3a", 0, 0, 0.4303], ["S", "3a", 0, 0, 0.6895], ["S", "3a", 0, 0, 0.9367]], "relaxed_in": "r²SCAN", "starting_structure": "a calculated one from the Materials Project"}, "ground_state": {"method": "r²SCAN", "program": "our DFT code", "energy_above_hull_meV_per_atom": 37, "magnetic_order": "none"}, "repeats": [{"of": "the phonons' Boltzmann equation", "report": ["Lattice thermal conductivity at 300 K: 18.8 W/(m K), as a mean over directions. phono3py solved the phonons' Boltzmann equation with three-phonon and isotope scattering, and FourPhonon's rates of four-phonon scattering. The force constants were fitted to the forces of VASP's r²SCAN in 170 randomly displaced supercells, with Born charges found by perturbation theory in our DFT code with r²SCAN. VASP repeated the displaced supercells, on our DFT code's structure, and its restoring forces differ by 0.5%. The whole fit was made again, to its forces alone.", "It is 19.8 in the plane of a and b, and 17.0 along c.", "The heat capacity is 1.97 MJ/(m³ K). In displacements as large as classical thermal motion's, the cubic forces are 19% of the harmonic ones. The strongest bonds set that figure, which says little of a loosely held atom. Over all the modes, most of which carry little heat, the phonons' widths are on average 1.1% of their frequencies. Four-phonon collisions make 11% of the scattering of those that carry the heat.", "Half of the heat is carried by phonons below 55 cm⁻¹, and nine tenths below 127, in a spectrum that reaches 618 and whose widest gap runs from 467 to 522. Half is carried by free paths of over 160 nm, in modes that hold 1.0% of the heat capacity. Half is carried by phonons that are faster than 2.9 km/s, and half by those that live longer than 53 ps. These medians follow whichever modes still carry the heat, so more scattering can raise them.", "It would be 13% higher without four-phonon scattering, 7% higher with one isotope of each element, and 1% lower by relaxation times, which treat every collision as resisting the flow. Tunnelling between modes gives 2% of it, or 0.31 W/(m K), which is left out of the shares of the heat above. Our own correction for the longest sound waves, which phono3py's mesh samples poorly, gives 6% of it. In grains of 100 nm, whose walls scatter every phonon, it is 8.30 W/(m K), or 44% as much. Tunnelling isn't calculated again for the mean values without four-phonon scattering, with one isotope of each element and in grains, but is held at 0.31 W/(m K).", "Any Born charges are our DFT code's, and the same programs solved the Boltzmann equation for both."], "run_times": {"this_calculation": ["phono3py and FourPhonon, phonon Boltzmann transport with three-phonon scattering and randomly sampled four-phonon processes, after a fit of force constants to given forces (8 atoms, 1,521 three-phonon q-points): 3.3 min on 16 vCPUs (AMD EPYC)."]}}], "notes_on_the_results": {"notes": ["The conductivity would be 13% higher without four-phonon scattering, and 1% lower in the relaxation-time approximation.", "Our own correction for the longest sound waves, which phono3py's mesh samples poorly, gives 6% of the conductivity.", "Tunnelling isn't calculated again for the mean values without four-phonon scattering, with one isotope of each element and in grains, but is held at 0.33 W/(m K).", "By the fitted force constants, the lowest optical mode at Γ is 61 cm⁻¹, moving the atoms mostly perpendicular to c, with 70% of its kinetic energy on Zn (36% on Zn1 and 32% on Zn3) and 29% on S (14% on S3 and 13% on S1); and the lowest mode of the waves that double the cell, at q = (0, 0, 3/2), is 37 cm⁻¹, moving the atoms mostly perpendicular to c, with 64% of its kinetic energy on Zn (32% on Zn1 and 31% on Zn2) and 34% on S (15% on S4 and 14% on S3). Under 40 cm⁻¹ the fit can be off by tens of cm⁻¹, and can hide a weak instability.", "A separate calculation of its harmonic spectrum, by frozen waves, found no imaginary mode at its own wavevectors."]}, "run_times": {"this_property": ["Our DFT code, r²SCAN single point, 120 runs: from 5 s (40 atoms, 10 k-points) to 19 s (40 atoms, 12 k-points) on 16 vCPUs, summing to 21 min.", "Our DFT code, r²SCAN single point, 54 runs: from 11 s (24 atoms, 18 k-points) to 30 s (32 atoms, 15 k-points) on 4 vCPUs (AMD EPYC), summing to 16 min.", "Our DFT code, r²SCAN DFPT permittivity and Born charges with their ground state (8 atoms, 100 k-points, further k-points of its own for the field's response): 19 s on 4 vCPUs (Intel Xeon 6975P-C).", "phono3py and FourPhonon, phonon Boltzmann transport with three-phonon scattering and randomly sampled four-phonon processes, after a fit of force constants to given forces (8 atoms, 1,521 three-phonon q-points): 3.0 min on 16 vCPUs (Intel Xeon)."]}}